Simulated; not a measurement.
{"formula": "NaSbO3", "space_group": "Fd-3m", "property": "effective masses", "method": {"name": "r²SCAN without spin–orbit coupling or phonons, as the bare bands' conductivity masses, averaged over each edge's carriers at 300 K", "program": "The DFT code and BoltzTraP2 26.3.1", "known_error": "We have no test on bands as narrow as its holes', whose masses depend strongly on the functional, and whose real carriers often hop as small polarons, while in our tests the electrons' masses of 12 semiconductors were 8% off HSE06's."}, "notes": ["The distance to the next band is the least at one k-point, among the states within 0.1 eV of the edge.", "Coordinates of k are in the reciprocal axes of the conventional cell.", "The remaining notes are on the crystal's structure and ground state.", "A real form can lie above another if it is made at high pressure or temperature. DFT can also misrank two forms, as r²SCAN puts rutile above anatase, and hcp Co above bcc.", "The gap in r²SCAN is typically 20 to 30% too narrow, by our tests."], "caution": "The crystal's structure or ground state is in some doubt; see the notes after the results.", "structure": {"origin_choice": 2, "cell": {"a": 10.261}, "sites": [["Na", "16c", 0, 0, 0], ["Sb", "16d", 0.5, 0.5, 0.5], ["O", "48f", 0.4236, 0.125, 0.125]], "relaxed_in": "r²SCAN", "starting_structure": "a calculated one from the Materials Project"}, "values": {"electron_mass_mₑ": 0.31, "electron_density_of_states_mass_mₑ": 0.31, "effective_density_of_conduction_states_at_300_K_per_cm3": 4.3e+18, "conduction_bottom_at": "Γ", "distance_to_the_next_conduction_band_eV": 2.47, "hole_mass_mₑ": 3.8, "hole_density_of_states_mass_mₑ": 14, "effective_density_of_valence_states_at_300_K_per_cm3": 1.3e+21, "valence_top_at": "near k = (0.69, 0.69, 0)", "distance_to_the_next_valence_band_eV": 0.0}, "ground_state": {"method": "r²SCAN", "program": "dft", "energy_above_hull_meV_per_atom": 40, "magnetic_order": "none"}, "notes_on_the_results": {"notes": ["The remaining notes are on the crystal's structure and ground state.", "The crystal lies 40 meV per atom above another structure of this formula, a measured one (COD 9005220) in space group R-3."]}, "run_times": {"this_property": ["r²SCAN single point with band energies, 3 runs (20 atoms, 4×4×4 k-mesh): from 11 s (bands at 1 k-point) to 16 s (bands at 22 k-points) on 4 vCPUs (AMD EPYC), summing to 43 s.", "r²SCAN single point with band energies, 4 runs (20 atoms, 4×4×4 k-mesh): from 13 s (bands at 96 k-points) to 20 s (bands at 320 k-points) on 16 vCPUs (AMD EPYC), summing to 66 s.", "BoltzTraP2, band interpolation and Boltzmann transport (20 atoms, 4 bands, 231 irreducible k-points): 7 s on 4 vCPUs (AMD EPYC).", "Together these used 21 vCPU-minutes."]}}